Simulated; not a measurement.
{"formula": "Ba2PtGa5", "space_group": "Cmcm", "property": "optical response and colour of a metal", "method": {"name": "r²SCAN", "program": "dft", "known_error": "In our tests on 21 metals, its reflectance near 633 nm missed the measured one by 4 percentage points in the median, but by 19 to 28 in copper, TiN and AuAl₂, and in an earlier test by 38 in VN."}, "notes": ["The spectrum is that of independent particles, without local fields or spin–orbit coupling. The free electrons' damping isn't calculated, but taken as 0.1 eV. The transitions between bands are smeared by 0.1 eV, and their lifetimes, which would smooth peaks and dips, are left out.", "A reflectance is a flat surface's at normal incidence, and the colour is that of its mirror reflection in daylight. They and ε are means over polarisations. The film is free-standing and has that mean ε, and the sunlight is AM1.5G. The sphere is far smaller than the wavelength, and a value for a range is a mean over photon energy.", "The lowest plasmon is taken as the first energy at which ε₁ rises through zero with an ε₂ under 2, or under 5 if that zero is sharp. The strongest peak of energy loss can lie far higher. Over 8 eV ε₁ often grazes zero, so the plasmon can be many eV wide, and another zero could have counted. Its energy hasn't been tested against measurement."], "structure": {"cell": {"a": 4.594, "b": 18.015, "c": 9.244}, "sites": [["Ba", "4a", 0, 0, 0], ["Ba", "4c", 0, 0.2042, 0.25], ["Pt", "4c", 0, 0.5645, 0.25], ["Ga", "4c", 0, 0.4233, 0.25], ["Ga", "8f", 0, 0.1803, 0.6114], ["Ga", "8f", 0, 0.3584, 0.5154]], "relaxed_in": "r²SCAN", "starting_structure": "a calculated one from the Alexandria database"}, "values": {"unscreened_plasma_energy_of_free_electrons_eV": 2.79, "least_unscreened_plasma_energy_over_polarisations_eV": 1.95, "polarisation_of_plasmon_and_onset": "along a", "lowest_plasmon_eV": 11.99, "interband_onset_eV": null, "reflectance_percent": {"450 nm": 53, "550 nm": 51, "633 nm": 54, "650 nm": 55}, "permittivity_at_633_nm": {"ε1": -0.85, "ε2": 18}, "interband_ε2": {"0.5 eV": 91, "0.75 eV": 52, "1 eV": 41, "1.25 eV": 29, "1.5 eV": 25, "2 eV": 18, "3 eV": 14, "5 eV": 5.5}, "plasmonic_quality_−ε1/ε2_at_633_nm": 0.05, "colour_CIELAB": {"L*": 77, "a*": 2, "b*": 0, "C*": 2}, "sunlight_absorbed_by_an_opaque_piece_percent": 41, "daylight_through_a_10_nm_film_percent": 26, "width_of_hyperbolic_range_eV": 0.0, "absorption_of_a_small_sphere_in_water_um2_per_um3": {"400 to 700 nm": 16, "700 to 1350 nm": 5.2}, "mean_interband_ε2_from_800_to_2500_nm": 44}, "ground_state": {"method": "r²SCAN", "program": "dft", "energy_above_hull_meV_per_atom": 78, "magnetic_order": "none"}, "notes_on_the_results": {"notes": ["The free electrons' plasma energy is 2.79 eV (3.2 along a, 1.9 along b and 3.0 along c). The plasmon is given for light polarised along a, where the crystal conducts best. That polarisation's ε₁ first rises through zero at 0.83 eV, but with an ε₂ of 32 that is too damped to count as a plasmon. The lowest zero that is sharp, or has little loss, is the plasmon at 11.99 eV.", "For light polarised along a, the ε₂ of the transitions between bands is already over 1 at 0.3 eV, the lowest energy that is looked at, so no onset is given. A clear window, in which it stays under 1 just above the plasmon, is looked for only where the plasmon lies under 5 eV.", "At 633 nm, by axis, ε is 4.3 + 24i along a, −3.8 + 15i along b and −3.1 + 16i along c.", "The absorption of a small sphere of it in water has no strong, clear peak between 0.5 and 5 eV, but rises to 97 μm² per μm³ by 5 eV. The sphere's plasmon needs ε₁ near −3.5 and a small ε₂.", "From 0.74 eV to 2.07 eV, ε₁ is negative for one polarisation and positive for another, and that is the widest of several such stretches. But to count as hyperbolic it has to be larger in size than ε₂ in both, and no such range is 0.05 eV wide. Within that stretch it comes nearest at 1.88 eV, where ε is 5.3 + 22i along a, −5.9 + 15i along b and −3.4 + 16i along c."]}, "run_times": {"this_property": ["r²SCAN single point with independent-particle optics (16 atoms, 160 k-points, 80-point k-mesh for the optics, 241 bands, k·p interpolation between the k-points): 69 s on 16 vCPUs (AMD EPYC)."]}}